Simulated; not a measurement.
{"formula": "BaBi(PO4)2", "space_group": "P-3", "property": "orbital make-up of the electronic states", "method": {"name": "r²SCAN, with Löwdin's projections of the states", "program": "our DFT code", "known_error": "In our tests on 61 crystals, our DFT code and VASP agreed within 0.05 eV on a centre and 1 point on a share nine times in ten, but another choice of orbitals often changes a share by 10 to 60% of itself, and typically moves a centre by 0.1 eV, or by 0.3 for an early metal's d and 0.7 for a metal's p."}, "notes": ["Our DFT code projects the states on free atoms' orbitals, made orthogonal by Löwdin's method, and our own script averages over energy, so counts and shares are approximate.", "A shell's centre is the mean energy of the middle 80% of its filled states, over all its element's atoms, and its marks are the means around their 10% and 90% points. Its count includes its share of the bonds, so a formally empty shell has one too.", "What a shell has below the lowest energy that is counted, as in the 2s bands of N, O and F, is left out, so its count can be short.", "Energies are from the valence-band top, and states are counted down to −12 eV, or −17 for Ba 5p and Bi 6s. A shell may have gaps between its marks, so its centre is a mean and needn't be a level. Weight in a distant band can pull a mark far out, and the centre too.", "The shares of the highest filled and the lowest empty state are means over any states that are degenerate with them. Those within 0.3 eV can differ, since a flatter band nearby can outweigh that state.", "The rest of the states lies in shells that aren't named, such as most elements' outer s, or in no orbital, as between the atoms. Most metals' empty p shells aren't projected on, so their neighbours' counts and shares take in part of that weight.", "The empty d shell of Ba is projected on for the shares, and not for the counts.", "The d shell of Ba is wide enough to take in part of the neighbours' states, so its weight in the filled states can be too high.", "These states are calculated without spin–orbit coupling, which would split Ba 5p and Bi 6p.", "The remaining notes are on the crystal's structure and ground state.", "r²SCAN can choose the wrong magnetic order, or give one to a crystal that really has none."], "caution": "The crystal's structure or ground state is in some doubt; see the notes after the results.", "values": {"filled_shells": {"Ba 5p": {"electrons_per_atom": 6.0, "centre_eV": -10.85, "lower_mark_eV": -11.0, "upper_mark_eV": -10.4}, "Bi 6s": {"electrons_per_atom": 1.6, "centre_eV": -8.35, "lower_mark_eV": -11.1, "upper_mark_eV": -0.5}, "Bi 6p": {"electrons_per_atom": 1.2, "centre_eV": -5.68, "lower_mark_eV": -8.2, "upper_mark_eV": -2.5}, "P 3p": {"electrons_per_atom": 1.1, "centre_eV": -5.24, "lower_mark_eV": -7.0, "upper_mark_eV": -3.1}, "O 2p": {"electrons_per_atom": 5.0, "centre_eV": -3.11, "lower_mark_eV": -6.7, "upper_mark_eV": -1.1}}, "shares_within_0.3_eV_of_the_valence_band_top_percent": {"O 2p": 74, "Bi 6s": 21, "P 3p": 1, "Ba 5d": 1, "the rest": 4}, "shares_within_0.3_eV_of_the_conduction_band_bottom_percent": {"O 2p": 71, "Bi 6s": 22, "P 3p": 1, "Ba 5d": 1, "the rest": 5}, "shares_of_the_highest_filled_state_percent": {"O 2p": 75, "Bi 6s": 20, "P 3p": 1, "Ba 5d": 1, "the rest": 4}, "shares_of_the_lowest_empty_state_percent": {"O 2p": 68, "Bi 6s": 23, "the rest": 8}}, "structure": {"cell": {"a": 5.018, "c": 8.074}, "sites": [["Ba", "1a", 0, 0, 0], ["Bi", "1b", 0, 0, 0.5], ["P", "2d", "1/3", "2/3", 0.2559], ["O", "2d", "1/3", "2/3", 0.0682], ["O", "6g", 0.056, 0.3611, 0.3176]], "relaxed_in": "r²SCAN", "starting_structure": "a calculated one from the Alexandria database"}, "ground_state": {"method": "r²SCAN", "program": "our DFT code", "energy_above_hull_meV_per_atom": 92, "magnetic_order": "antiferromagnetic"}, "notes_on_the_results": {"notes": ["The highest energy at which Ba 5p holds most of the states is −10.69 eV, with no empty range between that and the next filled states.", "The remaining notes are on the crystal's structure and ground state.", "Each spin is spread over several atoms or lies between them. The spin density's absolute value adds up to 1.12 μB per formula unit, and the moments within atomic spheres, without their signs, to 0.79. The state that counts as parallel spins has a net moment of 1.00 μB per formula unit.", "In r²SCAN, a gap as narrow as this crystal's is often half the real one, or less.", "By the formula's charges, its Bi has a partly filled s shell, so in the real crystal those ions may split into two valences, and have no moments. In our tests the lowest forms of BaBiO₃, SrBiO₃ and BiO₂ had two Bi sites and no moments."]}, "run_times": {"this_property": ["Our DFT code, r²SCAN single point with density of states, 2 runs (24 atoms, 147 k-points, 676-point k-mesh for the density of states, spin-polarised): 56 to 59 s each on 16 vCPUs (Intel Xeon).", "Of these, the runs added for the analysis of the shells (methods run: r²SCAN) used 15 vCPU-minutes.", "Of these, the runs added for the analysis of the band edges (methods run: r²SCAN) used 16 vCPU-minutes.", "A calculation may also rest on runs that weren't added for it."]}}